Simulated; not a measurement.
{"material": "amorphous Al₀.₇P₀.₃O₁.₈ on InAs", "family": "amorphous insulators on silicon, germanium and other cubic channels", "design": {"channel": "InAs", "host": "Al", "guest": "P", "share": 0.3, "nitrogen": 0}, "what": "one cell of amorphous Al₀.₇P₀.₃O₁.₈", "formula": "Al28O72P12", "method": "Quenched from the melt with the learned potential PET-MAD, which also gave the vibrations, and relaxed with its cell in r²SCAN (our DFT code). The gap with vibrations is from one snapshot, so its difference from the gap at rest is noisy. A gap is at Γ. It passes over one filled level for every 20 anions, and up to as many empty ones that are spread over fewer than ten atoms. The optical permittivity is from r²SCAN in VASP.", "check_against_measurements": {"summary": "This method failed its check, against internal photoemission from one group on 12 channels and photoemission from seven groups on silicon. Between channels, a change in the insulator's conduction edge over the channel's valence edge was 0.68 eV off (root mean square), where 0.5 was allowed and predicting no change gives 0.70. A change of insulator was 0.69 eV off for electrons, against 0.64, and 0.87 for holes, against 0.92. Without silica, both were about twice as far off as predicting no change. Against internal photoemission, the conduction edges of insulators other than silica lay 0.5 eV too low on silicon, on average, and 0.5 eV too high on germanium. Barriers for holes were 0.7 eV too high on average, and Al₂O₃'s and HfO₂'s on silicon 0.9 to 2.3 eV too high. Nine of the alloy channels weren't compared, SiGe among them. The channel's gap, which the barrier for electrons subtracts, is unchecked, as are the density, the permittivity and the bonds.", "properties": {}}, "caveats": ["By our own rule, a cell is partly crystallised if its cations' strongest Bragg peak is over half a perfect crystal's. Glassy ones have 0.15 to 0.4 of it, and some lie between.", "The hybrid's gaps of these glasses can miss those of real films by about 2 eV either way. Silica's is 9.9 eV against a measured 8.9 (Afanas'ev and Stesmans, 2000)."], "quench_ps": 13.8, "partly_crystallised": false, "density_g_cm3": 2.571, "optical_permittivity_zz": 2.319, "gap_ev": {"r2scan": 5.294, "hse06": 6.411, "dielectric_dependent_pbe0": 9.051, "dielectric_dependent_pbe0_with_vibrations": 8.68}, "cations": {"Al": {"anions_around": 4.464, "median_bond_angstrom": 1.796}, "P": {"anions_around": 4.0, "median_bond_angstrom": 1.531}}, "largest_force_left_ev_angstrom": 0.045, "structure_from_learned_potential": {"lattice_angstrom": [[11.442, 0.0, 0.0], [0.0, 11.442, 0.0], [0.0, 0.0, 11.442]], "sites_fractional": [["O", 0.5045, 0.383, 0.9281], ["O", 0.3315, 0.8466, 0.2966], ["O", 0.6, 0.0691, 0.8237], ["Al", 0.0333, 0.0964, 0.128], ["O", 0.3007, 0.42, 0.4594], ["P", 0.8559, 0.1942, 0.9501], ["Al", 0.26, 0.2312, 0.9783], ["O", 0.4267, 0.8086, 0.5258], ["P", 0.5164, 0.2083, 0.4182], ["O", 0.4198, 0.3462, 0.6745], ["O", 0.5944, 0.5465, 0.1729], ["O", 0.5623, 0.3262, 0.1362], ["O", 0.7074, 0.4453, 0.3226], ["O", 0.3792, 0.9374, 0.697], ["O", 0.5568, 0.5446, 0.7625], ["P", 0.4721, 0.8679, 0.6362], ["Al", 0.056, 0.4468, 0.2293], ["P", 0.0677, 0.7987, 0.4102], ["O", 0.5811, 0.8918, 0.9438], ["P", 0.3072, 0.4955, 0.3517], ["O", 0.5781, 0.9435, 0.606], ["Al", 0.4796, 0.6729, 0.8256], ["Al", 0.5595, 0.426, 0.2708], ["Al", 0.2361, 0.5242, 0.0462], ["O", 0.184, 0.7284, 0.7474], ["O", 0.9099, 0.4805, 0.2655], ["O", 0.8686, 0.0948, 0.8619], ["O", 0.1829, 0.5866, 0.9127], ["Al", 0.0307, 0.6257, 0.9842], ["O", 0.9308, 0.5622, 0.9006], ["O", 0.9897, 0.0775, 0.2735], ["O", 0.9611, 0.6539, 0.6657], ["Al", 0.7692, 0.1384, 0.4906], ["O", 0.7711, 0.4414, 0.0639], ["O", 0.7287, 0.4865, 0.6385], ["O", 0.396, 0.4469, 0.2606], ["P", 0.5346, 0.0157, 0.9301], ["O", 0.7684, 0.6785, 0.2033], ["Al", 0.4143, 0.3799, 0.0614], ["O", 0.2749, 0.1837, 0.8392], ["O", 0.7458, 0.869, 0.7742], ["Al", 0.8971, 0.9642, 0.3266], ["O", 0.1868, 0.9583, 0.8615], ["O", 0.4036, 0.0189, 0.9072], ["O", 0.1819, 0.7998, 0.4773], ["P", 0.9132, 0.6395, 0.5413], ["Al", 0.8396, 0.416, 0.3944], ["Al", 0.0027, 0.2044, 0.3636], ["Al", 0.7616, 0.5231, 0.1976], ["O", 0.2113, 0.0605, 0.6404], ["O", 0.8599, 0.877, 0.2032], ["O", 0.5633, 0.0795, 0.0457], ["P", 0.1279, 0.1566, 0.6028], ["O", 0.0591, 0.2985, 0.2603], ["Al", 0.3239, 0.7659, 0.4255], ["Al", 0.2958, 0.0448, 0.7775], ["O", 0.389, 0.5428, 0.0584], ["O", 0.4011, 0.1912, 0.4837], ["O", 0.7899, 0.789, 0.0131], ["O", 0.0713, 0.7726, 0.9538], ["O", 0.5766, 0.672, 0.9476], ["O", 0.3201, 0.9386, 0.1033], ["O", 0.7277, 0.2317, 0.9642], ["O", 0.0864, 0.7961, 0.2802], ["Al", 0.8582, 0.441, 0.9337], ["Al", 0.6486, 0.3617, 0.9969], ["O", 0.1882, 0.5048, 0.291], ["O", 0.2632, 0.3816, 0.0026], ["O", 0.3461, 0.6193, 0.3865], ["O", 0.7219, 0.4448, 0.8547], ["O", 0.0067, 0.6789, 0.4446], ["P", 0.3371, 0.8221, 0.166], ["O", 0.7926, 0.0689, 0.6367], ["Al", 0.6756, 0.9952, 0.7116], ["O", 0.5146, 0.1413, 0.2996], ["P", 0.2609, 0.6584, 0.8289], ["O", 0.518, 0.7702, 0.718], ["O", 0.0895, 0.5232, 0.0942], ["P", 0.6948, 0.5329, 0.7519], ["O", 0.7422, 0.6585, 0.7853], ["O", 0.9676, 0.8883, 0.7381], ["O", 0.3775, 0.2262, 0.0854], ["O", 0.1603, 0.1395, 0.0486], ["Al", 0.21, 0.9941, 0.0103], ["O", 0.0816, 0.9509, 0.0922], ["O", 0.8925, 0.5161, 0.4991], ["Al", 0.5102, 0.6367, 0.0844], ["O", 0.813, 0.7301, 0.5477], ["Al", 0.8471, 0.7681, 0.7029], ["O", 0.0184, 0.1493, 0.6815], ["O", 0.4544, 0.7664, 0.1401], ["O", 0.2358, 0.7401, 0.1232], ["O", 0.6202, 0.1725, 0.4947], ["O", 0.5306, 0.3377, 0.3932], ["Al", 0.3315, 0.3084, 0.5619], ["Al", 0.9204, 0.0427, 0.7264], ["Al", 0.5042, 0.1724, 0.1501], ["Al", 0.45, 0.4298, 0.7875], ["O", 0.7856, 0.0327, 0.3901], ["Al", 0.0883, 0.8029, 0.1225], ["O", 0.8666, 0.2632, 0.4316], ["O", 0.1879, 0.2758, 0.6088], ["O", 0.9613, 0.7058, 0.1167], ["O", 0.3491, 0.5669, 0.7758], ["O", 0.3491, 0.7359, 0.8927], ["P", 0.8388, 0.7656, 0.1342], ["Al", 0.6842, 0.7851, 0.8997], ["O", 0.9044, 0.1505, 0.0664], ["O", 0.9247, 0.3045, 0.9129], ["Al", 0.0953, 0.8422, 0.818], ["O", 0.9823, 0.8953, 0.4398], ["O", 0.085, 0.1409, 0.476]]}, "structure_after_r2scan": {"lattice_angstrom": [[11.75, 0.161, -0.09], [0.161, 11.383, -0.024], [-0.09, -0.024, 11.007]], "sites_fractional": [["O", 0.5053, 0.3852, 0.9338], ["O", 0.3168, 0.8558, 0.2856], ["O", 0.6305, 0.0755, 0.8242], ["Al", 0.0237, 0.0921, 0.1379], ["O", 0.2944, 0.4224, 0.4553], ["P", 0.8542, 0.1971, 0.9553], ["Al", 0.2553, 0.2286, 0.0284], ["O", 0.4326, 0.811, 0.5079], ["P", 0.5241, 0.214, 0.4313], ["O", 0.4026, 0.3307, 0.6889], ["O", 0.5931, 0.5537, 0.1817], ["O", 0.5721, 0.327, 0.1431], ["O", 0.7152, 0.4455, 0.3272], ["O", 0.3686, 0.9177, 0.6913], ["O", 0.5538, 0.5368, 0.7479], ["P", 0.4703, 0.8641, 0.6295], ["Al", 0.0503, 0.4532, 0.232], ["P", 0.0676, 0.8, 0.4056], ["O", 0.5812, 0.8917, 0.9294], ["P", 0.3141, 0.4952, 0.344], ["O", 0.5672, 0.9487, 0.6094], ["Al", 0.4765, 0.6676, 0.818], ["Al", 0.5703, 0.4283, 0.28], ["Al", 0.2334, 0.5281, 0.0733], ["O", 0.1865, 0.7124, 0.7383], ["O", 0.9062, 0.488, 0.263], ["O", 0.874, 0.0919, 0.8712], ["O", 0.1902, 0.5812, 0.9191], ["Al", 0.029, 0.6164, 0.9726], ["O", 0.9263, 0.5583, 0.8885], ["O", 0.9829, 0.0779, 0.2867], ["O", 0.969, 0.6587, 0.6683], ["Al", 0.7682, 0.144, 0.4933], ["O", 0.7634, 0.4517, 0.0577], ["O", 0.7193, 0.4875, 0.6115], ["O", 0.4087, 0.4411, 0.2629], ["P", 0.5519, 0.0224, 0.9191], ["O", 0.7688, 0.6855, 0.2023], ["Al", 0.4161, 0.3842, 0.0741], ["O", 0.2443, 0.1353, 0.9034], ["O", 0.7464, 0.8636, 0.7621], ["Al", 0.8891, 0.9651, 0.3294], ["O", 0.1877, 0.9389, 0.8503], ["O", 0.4311, 0.0432, 0.8754], ["O", 0.1808, 0.8032, 0.4746], ["P", 0.9269, 0.6368, 0.5378], ["Al", 0.8474, 0.4163, 0.3974], ["Al", 0.0019, 0.2048, 0.3791], ["Al", 0.7587, 0.5307, 0.1991], ["O", 0.2329, 0.0834, 0.6516], ["O", 0.8554, 0.8833, 0.1969], ["O", 0.5717, 0.0777, 0.0458], ["P", 0.1321, 0.1622, 0.6158], ["O", 0.0565, 0.3171, 0.2985], ["Al", 0.3194, 0.772, 0.4169], ["Al", 0.3009, 0.0285, 0.7875], ["O", 0.3869, 0.546, 0.0632], ["O", 0.4058, 0.1978, 0.4838], ["O", 0.7852, 0.788, 0.0022], ["O", 0.0639, 0.7631, 0.9405], ["O", 0.5732, 0.669, 0.9439], ["O", 0.3043, 0.9397, 0.0784], ["O", 0.7286, 0.2341, 0.967], ["O", 0.0821, 0.8044, 0.2708], ["Al", 0.85, 0.4435, 0.9248], ["Al", 0.6478, 0.3637, 0.9989], ["O", 0.2076, 0.5015, 0.2568], ["O", 0.2638, 0.3806, 0.028], ["O", 0.3414, 0.6213, 0.3802], ["O", 0.7205, 0.4376, 0.8363], ["O", 0.0182, 0.6743, 0.4387], ["P", 0.3246, 0.827, 0.1502], ["O", 0.8006, 0.0687, 0.6368], ["Al", 0.6818, 0.9946, 0.7009], ["O", 0.533, 0.1447, 0.3101], ["P", 0.2633, 0.6496, 0.8303], ["O", 0.5214, 0.7626, 0.7083], ["O", 0.0796, 0.52, 0.0903], ["P", 0.6889, 0.5284, 0.7329], ["O", 0.7342, 0.6523, 0.7723], ["O", 0.9673, 0.887, 0.7304], ["O", 0.3889, 0.2273, 0.1045], ["O", 0.1534, 0.1484, 0.1019], ["Al", 0.191, 0.0155, 0.9956], ["O", 0.0666, 0.9565, 0.0706], ["O", 0.9137, 0.5091, 0.5057], ["Al", 0.505, 0.6388, 0.0846], ["O", 0.8239, 0.7236, 0.5348], ["Al", 0.8508, 0.7687, 0.696], ["O", 0.0317, 0.1441, 0.7017], ["O", 0.4419, 0.7713, 0.1313], ["O", 0.2276, 0.7396, 0.1135], ["O", 0.6221, 0.1746, 0.5177], ["O", 0.5417, 0.3441, 0.4097], ["Al", 0.3216, 0.3067, 0.5631], ["Al", 0.9254, 0.0426, 0.7305], ["Al", 0.52, 0.1738, 0.1554], ["Al", 0.4516, 0.4269, 0.7874], ["O", 0.7773, 0.0351, 0.39], ["Al", 0.0806, 0.8064, 0.1044], ["O", 0.8654, 0.2615, 0.4415], ["O", 0.1773, 0.2873, 0.61], ["O", 0.9572, 0.7094, 0.1103], ["O", 0.3526, 0.5585, 0.7752], ["O", 0.3495, 0.7323, 0.8875], ["P", 0.8372, 0.7685, 0.1277], ["Al", 0.6788, 0.7776, 0.8865], ["O", 0.901, 0.1617, 0.0804], ["O", 0.9181, 0.3051, 0.9117], ["Al", 0.0962, 0.83, 0.8029], ["O", 0.9776, 0.8907, 0.4429], ["O", 0.0864, 0.1324, 0.4884]]}, "run_times": ["r²SCAN and HSE06 on the channel's crystal in our DFT code (8 atoms): 52 s on 16 vCPUs (AMD EPYC).", "melt, quench and vibrations of the glass with PET-MAD, 6 runs (112 atoms): 2,508 to 2,716 s each on 4 vCPUs (AMD EPYC).", "r²SCAN relaxation of the glass in our DFT code, 6 runs (112 atoms): 93 to 296 s each on 16 vCPUs (AMD EPYC, Intel Xeon).", "levels of the glass in our DFT code, once with HSE06 and twice with dielectric-dependent PBE0, 6 runs (112 atoms): 156 to 320 s each on 16 vCPUs (AMD EPYC).", "melt and quench of the insulator on the channel with PET-MAD, 10 runs (279 atoms): 1,210 to 2,333 s each on 16 vCPUs (AMD EPYC).", "r²SCAN relaxation of the stack in our DFT code, 10 runs (279 atoms): 258 to 650 s each on 16 vCPUs (AMD EPYC, Intel Xeon)."]}